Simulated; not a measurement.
{"title": "Diffusion of V through Hf, by vacancies", "series": ["Guests in Hf, on the host's site", "V in elemental metals, on the host's site"], "method": "Plane-wave PAW DFT in our DFT code, in a neutral periodic cell of the ideal crystal, of fixed size, at 0 K, with no zero-point energy or spin–orbit coupling. The learned potential PET-MAD-S 1.6 proposed starting structures, and gives none of the values. r²SCAN relaxed them with quicker settings: a 2×2×2 k-mesh, a smearing of 0.2 eV, coarser grids, larger cores for a host's late metals, and plane waves that fade out around 390 eV. r²SCAN's energies are single points at those structures, on a 5×5×5 mesh (interpolated from a coarser one) with that cutoff at 390 eV and a search for lower electronic and magnetic states, and are extrapolated from a smearing of 0.1 eV to none. PBEsol, RPBE and optB86b-vdW gave single points on the coarse mesh, with spin only where r²SCAN has moments and with those structures stretched to each one's own lattice, and take r²SCAN's correction for the mesh.", "search": "The potential found 10 forms and tried 57 paths between them. r²SCAN then made 12 relaxations, screened the saddles that could matter by single points, and made 5 climbing-image elastic bands, from bent starts. No saddle's vibrations were calculated. The search allows one vacancy, within 5.7 Å of the guest, and at most one host atom on a wrong site, so it leaves out clusters of vacancies. This is diffusion through the perfect lattice, while in a real film grain boundaries are often much faster.", "definitions": "The migration barrier is the highest saddle of the lowest path found on which the guest can travel without end, over the defect's lowest form. The pair has to travel as a whole, so the vacancy must also get round the guest, or leave it and come back. A binding energy is positive where the two attract. The activation energies are the highest saddle over the lone guest on its site, with and without the cost of making the vacancy, and hold at low temperature while few guests are paired. But where a vacancy costs less than the binding energy, most guests on these sites are paired in equilibrium, so the one with equilibrium vacancies counts from the pair, and equals the migration barrier. Clusters aren't allowed for. A guest that prefers another sort of site has to pay that difference too. A removed host atom joins the host. A relaxation volume is by how much the defect would swell the crystal at a fixed shape (which the bulk modulus also assumes), and directions are on the conventional cell's three axes.", "known_errors": "Against measurements, the main method's activation energies were 7% off on average (0.23 eV, and at worst 32% too low, for Pt in Pt) for self-diffusion in 9 metals, and 6% off on average (0.22 eV, and at worst 17% too high, for Al in Zr) for 14 solutes in Ni, W, Ti and Zr. Differences between guests in one host were off by 0.28 eV, which is 74% of their mean size, and 10 of the 11 over 0.3 eV had the right sign. That misses our mark for the differences. The barrier wasn't checked apart from the other terms. In tests, a final mesh 1.6 times as dense moved 9 barriers by 0.01 eV on average (0.4% of their size, and 0.03 eV at most), and 21 vacancies' formation energies by 0.03 eV on average (1.4% of their size, and 0.13 eV at most). Cells of twice the size moved 14 barriers by 0.09 eV on average (3.0% of their size, and 0.39 eV at most), and 12 vacancies' formation energies by 0.07 eV on average (2.3% of their size, and 0.29 eV at most). VASP in our DFT code's place moved 7 barriers by 0.01 eV on average (0.3% of their size, and 0.02 eV at most), and 4 vacancies' formation energies by 0.01 eV on average (0.3% of their size, and 0.02 eV at most). The search can miss a lower path or form. Of 53 routes that a test searched again, twice as hard and with other potentials, 4 ended with a saddle or a resting form over 0.1 eV lower, and 2 with one that much higher, by up to 23% of the barrier. Binding energies are less sure in proportion. The denser mesh moved 7 of them by 0.03 eV on average (9% of their size, and 0.06 eV at most), and the larger cells moved 10 by 0.04 eV (10%, and 0.14 eV at most).", "host": {"name": "Hf", "structure": "hexagonal close-packed", "space_group": "P6_3/mmc (194)", "r²SCAN lattice constants, Å": [3.199, 3.199, 5.047], "r²SCAN bulk modulus, GPa": 110, "supercell": "96 sites, at least 12.79 Å from their images"}, "values": {"migration barrier, eV": {"r²SCAN": 0.74, "PBEsol": 0.78, "RPBE": 0.72, "optB86b-vdW": 0.76}, "vacancy's formation energy, eV": {"r²SCAN": 2.52, "PBEsol": 2.35, "RPBE": 2.24, "optB86b-vdW": 2.32}, "activation energy with equilibrium vacancies, eV": {"r²SCAN": 3.2, "PBEsol": 3.07, "RPBE": 2.91, "optB86b-vdW": 3.02}, "binding energy of the lowest pair, eV": {"r²SCAN": 0.06, "PBEsol": 0.06, "RPBE": 0.05, "optB86b-vdW": 0.06}, "activation energy at a fixed concentration of vacancies, eV": {"r²SCAN": 0.68, "PBEsol": 0.71, "RPBE": 0.67, "optB86b-vdW": 0.7}, "r²SCAN binding energy of a pair 5.5 Å apart, partly with the quicker settings, eV": -0.02, "the path's highest hop that moves the guest": {"in which": "the guest moves 3.53 Å", "its top over the lowest pair, eV": {"r²SCAN": 0.74, "PBEsol": 0.78, "RPBE": 0.72, "optB86b-vdW": 0.76}}, "directions": "That barrier is for travel within the (0 0 1) plane or any equivalent. A vacancy that goes further than 5.7 Å from the guest wasn't tried, and might open more directions at that barrier.", "migration barrier in all three dimensions (an upper bound), eV": {"r²SCAN": 0.75, "PBEsol": 0.83, "RPBE": 0.73, "optB86b-vdW": 0.79}, "agreement": "r²SCAN, PBEsol, RPBE and optB86b-vdW put the migration barrier from 0.72 to 0.78 eV, a spread of 8% of r²SCAN's value."}, "rates": {"about": "Each is log₁₀ of a rate in s⁻¹, as ν exp(−E/kT) with that functional's energy. ν is 2.3 THz, the frequency in a sine-shaped well of the limiting hop's r²SCAN height, length and mass. That leaves out the entropy and the number of equivalent hops, which can add two or more decades, and an error of 0.1 eV is 0.75 decades at 400 °C.", "one pair's passages over the highest saddle": {"100 °C": {"r²SCAN": 2.4, "PBEsol": 1.9, "RPBE": 2.7, "optB86b-vdW": 2.2}, "400 °C": {"r²SCAN": 6.9, "PBEsol": 6.6, "RPBE": 7.0, "optB86b-vdW": 6.7}, "800 °C": {"r²SCAN": 8.9, "PBEsol": 8.7, "RPBE": 9.0, "optB86b-vdW": 8.8}}, "one guest atom's, with equilibrium vacancies": {"100 °C": {"r²SCAN": -30.9, "PBEsol": -29.0, "RPBE": -27.0, "optB86b-vdW": -28.4}, "400 °C": {"r²SCAN": -11.6, "PBEsol": -10.6, "RPBE": -9.4, "optB86b-vdW": -10.2}, "800 °C": {"r²SCAN": -2.7, "PBEsol": -2.0, "RPBE": -1.3, "optB86b-vdW": -1.8}}}, "the lowest form, in r²SCAN": {"form": "The guest is on a site of Hf, 0.22 Å from its centre. Empty site: Hf (3.3 Å from the guest).", "guest's nearest atoms' distances, Å": {"Hf": [3.01, 3.01, 3.01, 3.01, 3.04, 3.05, 3.18, 3.21, 3.23, 3.28, 3.29]}, "guest's moment, μB": 2.33, "relaxation volume, Å³": -13.8, "atoms around the guest (x y z from it, Å)": "Hf 0.27 1.70 2.47; Hf -1.42 2.65 0.00; Hf -1.34 -1.09 2.47; Hf -3.01 -0.11 0.00; Hf 0.19 1.71 -2.50; Hf -1.39 -1.04 -2.50; Hf 1.76 -1.02 -2.44; Hf 1.80 2.66 -0.03; Hf -1.41 -2.90 -0.02; Hf 3.28 -0.07 0.05; Hf 1.70 -2.82 0.06"}, "the highest saddle, in r²SCAN": {"on a hop in which": "the guest moves 3.53 Å", "guest's nearest atoms' distances, Å": {"Hf": [2.58, 2.96, 2.96, 3.21, 3.22, 3.22, 3.22, 3.23]}, "guest's moment, μB": 2.58, "relaxation volume, Å³": -12.3, "atoms around the guest (x y z from it, Å)": "Hf 0.00 2.58 0.00; Hf 0.00 -1.44 2.58; Hf 0.00 -1.44 -2.58; Hf 0.00 -3.21 0.00; Hf -1.56 1.37 2.46; Hf -1.56 1.37 -2.47; Hf 1.56 1.37 2.47; Hf 1.56 1.37 -2.47"}, "path": {"about": "Energies here are r²SCAN's with the quicker settings, over form A, which is the lowest with the final ones. These hops can be repeated without end, and each round advances the guest by 2.77 Å along [1 2 0] on average.", "forms": {"A": {"energy, eV": 0.0, "form": "The guest is on a site of Hf, 0.22 Å from its centre. Empty site: Hf (3.3 Å from the guest)."}, "B": {"energy, eV": 0.02, "form": "The guest is on a site of Hf, 0.27 Å from its centre. Empty site: Hf (3.4 Å from the guest)."}, "C": {"energy, eV": 0.56, "form": "The guest is on a site of Hf, 0.33 Å from its centre. Empty or shared sites: Hf (3.5 Å from the guest), Hf (3.5 Å from the guest). An atom of Hf lies off the sites, 2.62 Å from the guest."}}, "hops": [{"from": "A", "to": "B", "in which": "an atom of Hf moves 2.99 Å", "top, eV": 0.64}, {"from": "B", "to": "C", "in which": "an atom of Hf moves 1.62 Å", "top, eV": 0.58}, {"from": "C", "to": "B", "in which": "an atom of Hf moves 1.62 Å", "top, eV": 0.58}, {"from": "B", "to": "B", "in which": "the guest moves 3.53 Å", "top, eV": 0.74}, {"from": "B", "to": "A", "in which": "an atom of Hf moves 2.99 Å", "top, eV": 0.64}]}, "run_times": ["r²SCAN relaxation of the perfect supercell, in our DFT code (96 atoms): 105 s on 16 vCPUs (AMD EPYC).", "r²SCAN single points at the full cutoff, on the fine mesh with a search for lower electronic states, and on the coarse mesh, in our DFT code, 2 runs (95 to 96 atoms): 1,105 to 1,167 s each on 32 vCPUs (AMD EPYC).", "single points in PBEsol, RPBE, optB86b-vdW, in our DFT code, 2 runs (95 to 96 atoms): 333 to 343 s each on 8 vCPUs (AMD EPYC).", "relaxations of a reference crystal or molecule in each functional, in our DFT code, 4 runs (1 to 2 atoms): 5 to 14 s each on 8 vCPUs (AMD EPYC).", "a search for forms and paths with the learned potential PET-MAD-S 1.6, which only proposes structures (95 atoms): 855 s on 8 vCPUs (AMD EPYC).", "a stretch of the search for the lowest path, which is many r²SCAN relaxations and elastic bands, in our DFT code (95 atoms): 607 s on one H100.", "r²SCAN single points at the full cutoff, on the fine mesh with a search for lower electronic states, and on the coarse mesh, in our DFT code, 7 runs (95 to 96 atoms): 41 to 69 s each on one H100.", "single points in PBEsol, RPBE, optB86b-vdW, in our DFT code, 2 runs (95 to 96 atoms): 55 to 233 s each on one H100.", "a search for single sites' forms with the learned potential PET-MAD-S 1.6, which only proposes structures, 2 runs (95 to 96 atoms): 43 to 109 s each on 4 vCPUs (AMD EPYC).", "r²SCAN relaxations of one site, in our DFT code, 2 runs (95 to 96 atoms): 364 to 1,182 s each on 8 vCPUs (AMD EPYC, AMD EPYC 9755)."]}